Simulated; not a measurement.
{"material": "amorphous In₄₀Sn₂₃Zn₂₃W₁₄ oxide", "nominal_atomic_percent": {"In": 14.76, "O": 63.1, "Sn": 8.49, "W": 5.17, "Zn": 8.49}, "how_its_cells_were_made": "The learned potential PET-MAD-S 1.6 cooled 6 melts of about 99 atoms (starting temperature 3200 to 3800 K) at 70 to 220 K/ps, with its pressure corrected to DFT's, to 45% of their starting temperature, and then to 300 K in a few ps. VASP, in r²SCAN+rVV10 without spin, then relaxed each glass's atoms and volume at 0 K. Springs kept the hot anions from pairing. So fast a quench leaves more disorder than a real glass has, and the composition may really crystallise or unmix.", "cell": "Number 2 of 6. One cell's values scatter about the glass's.", "atoms_in_the_cell": {"In": 16, "O": 64, "Sn": 8, "W": 5, "Zn": 9}, "structure": {"method": "A learned potential's quench, last relaxed in r²SCAN+rVV10 by our DFT code.", "cubic_cell_side_angstrom": 11.041, "positions_angstrom": {"In": [[8.91, 2.54, 3.41], [1.51, 9.97, 6.43], [1.55, 6.88, 11.0], [7.11, 2.66, 6.37], [9.39, 0.38, 7.88], [3.69, 9.81, 9.4], [6.59, 0.33, 9.51], [6.45, 8.05, 10.74], [9.04, 6.49, 9.61], [6.3, 10.3, 2.11], [5.21, 2.62, 3.56], [10.87, 2.79, 6.24], [1.42, 10.06, 1.23], [3.86, 1.23, 1.03], [1.18, 7.34, 3.87], [9.24, 0.19, 0.3]], "O": [[7.14, 0.34, 7.31], [1.72, 2.9, 5.38], [10.76, 10.89, 9.82], [7.75, 8.53, 2.64], [9.77, 3.96, 4.81], [0.0, 2.68, 9.71], [7.66, 4.73, 6.69], [0.94, 8.45, 7.75], [4.63, 0.71, 10.0], [0.06, 6.76, 5.55], [2.02, 0.74, 0.07], [5.13, 4.39, 2.29], [10.81, 7.34, 10.1], [6.98, 6.99, 8.87], [1.66, 7.91, 1.92], [8.21, 4.62, 9.53], [0.35, 0.98, 7.35], [8.99, 0.62, 2.36], [9.14, 9.4, 8.23], [3.29, 2.08, 2.92], [2.55, 2.61, 8.46], [7.96, 10.76, 4.79], [8.59, 7.08, 5.03], [5.76, 1.24, 2.01], [9.03, 2.35, 7.24], [6.26, 5.92, 0.37], [0.6, 5.34, 3.26], [9.95, 6.47, 1.85], [0.72, 4.91, 0.37], [6.0, 3.0, 8.12], [3.93, 7.93, 8.49], [2.78, 5.96, 6.58], [1.83, 5.83, 9.08], [7.14, 8.76, 6.28], [4.84, 4.91, 9.53], [10.45, 1.47, 4.53], [11.01, 4.65, 7.36], [0.77, 10.97, 3.01], [4.66, 4.08, 5.14], [4.24, 3.19, 0.14], [5.56, 9.89, 4.08], [5.29, 6.11, 7.06], [5.31, 6.96, 4.63], [4.94, 9.8, 6.62], [10.26, 8.68, 3.38], [8.43, 1.28, 9.73], [10.31, 9.45, 0.95], [7.14, 2.86, 4.31], [5.45, 1.24, 5.47], [2.41, 8.87, 10.74], [7.34, 10.33, 0.26], [10.39, 9.91, 5.78], [3.46, 6.13, 0.7], [0.71, 2.77, 2.3], [2.97, 6.0, 3.92], [9.3, 3.86, 1.84], [9.59, 6.79, 7.57], [2.57, 0.39, 5.24], [3.39, 10.32, 2.11], [2.32, 8.73, 4.92], [5.35, 8.6, 1.28], [5.88, 9.41, 9.19], [8.42, 7.75, 0.16], [2.48, 10.89, 8.15]], "Sn": [[0.93, 6.5, 7.34], [9.96, 10.65, 3.9], [9.18, 8.45, 6.46], [6.53, 4.98, 8.38], [5.7, 8.09, 7.58], [1.58, 1.63, 3.83], [1.25, 1.11, 9.27], [9.38, 5.48, 5.95]], "W": [[9.33, 8.09, 1.8], [6.29, 10.68, 5.7], [0.01, 4.38, 1.93], [4.1, 5.77, 5.23], [4.8, 4.93, 0.63]], "Zn": [[9.2, 3.04, 9.18], [1.13, 4.07, 9.14], [6.94, 7.78, 4.29], [4.37, 2.72, 9.24], [3.49, 10.01, 4.06], [10.87, 9.04, 9.26], [3.55, 8.3, 1.55], [2.71, 1.77, 6.67], [3.68, 6.03, 8.47]]}}, "density": {"method": "The volume that VASP's r²SCAN+rVV10 gave after the learned potential's quench.", "known_error": "It was 4% from the measured density (root mean square) in 45 oxide glasses and dense films.", "g_per_cm3": 6.56}, "thermal_conductivity": {"method": "Calculated by the harmonic theory of Allen and Feldman, in r²SCAN+rVV10 without spin, by our plane-wave PAW DFT code. That relaxed the cell's atoms again at its volume, to 0.003 eV/Å, and found its force constants by perturbation theory, at 500 eV and Γ. They were interpolated to 4×4×4 wavevectors, with the long-ranged forces of the Born charges. A mode's diffusivity sums its couplings to the others by the heat flux, and we gave that sum's delta function a Gaussian's standard deviation of 0.97 meV, which is four spacings of the lower half of the modes. The modes have Bose–Einstein statistics, and the structure is frozen at every temperature. Anharmonicity, the long free paths of sound waves, any electrons' heat and a film's interfaces are left out.", "known_error": "It usually reads low, and it failed its check on films. For about 55 bulk oxide glasses at room temperature, it gave a median 0.8 of the measured value, and 0.65 to 1.1 for eight in ten. About a quarter of those were measured as diffusivities, which we multiplied by our own heat capacities. For 19 oxide and nitride films the median was 0.8 too, but that range was 0.5 to 1.6, and it predicted the changes between one laboratory's films no better than assuming none. In–Zn and In–Ga–Zn oxides read 0.45 to 0.75, and no oxide of Hf or Zr could be checked. Other temperatures are nearly unchecked, and the cold values can be much lower still, as Si₃N₄'s was at 100 K.", "at_300_k_w_per_m_k": 0.7, "along_x_y_and_z_at_300_k_w_per_m_k": [0.718, 0.713, 0.668], "by_temperature_w_per_m_k": {"100 K": 0.401, "150 K": 0.521, "200 K": 0.603, "250 K": 0.66, "300 K": 0.7, "400 K": 0.749, "500 K": 0.776, "600 K": 0.792}}, "dielectric_response": {"method": "Perturbation theory in r²SCAN+rVV10 by our DFT code, on a shifted 2×2×2 mesh, with the ions' part from the harmonic modes at Γ. One soft mode can dominate that part in a cell.", "known_error": "These weren't themselves checked against measurements. In 356 oxide cells both constants were a median 2% above those of a method in VASP, whose static constant erred by about 25% against measured oxides. That one was 1.6 to 1.8 times too high for five of nine films with much La or Zr, and only 0.4 to 0.6 of the four highest measured constants, those of Nb₂O₅, SrTa₂O₆, LaLuO₃ and a bismuth borate.", "electronic_dielectric_constant": 4.18, "static_dielectric_constant": 15.8, "mean_born_charges_e": {"In": 3.38, "O": -2.09, "Sn": 4.05, "W": 5.54, "Zn": 2.18}}, "notes_on_the_results": {"remarks": ["1 of the 6 melts showed Bragg peaks at first, and ended amorphous only when cooled again, faster."]}, "run_times": ["r²SCAN+rVV10 relaxation, perturbation theory with a field and Allen–Feldman sums in our DFT code (102 atoms): 695 s on 16 vCPUs (AMD EPYC)."]}